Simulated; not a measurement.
{"formula": "SrBi2B4O10", "space_group": "P-1", "property": "electronic permittivity and Born charges", "method": {"name": "HSE06 perturbation theory, with the ions held, on the structure from r²SCAN", "program": "dft", "known_error": "In our tests of HSE06 on 19 crystals without moments, the electronic permittivity was typically 2% from the measured one, and at worst 35% too low."}, "notes": ["The indices and the reflectance, at normal incidence, hold well below the gap and above the vibrations, and the polarisability is by Clausius and Mossotti's relation. A single permittivity is a mean over directions, and the single index and the reflectance follow from the mean electronic permittivity. The principal indices are listed lowest first, and the birefringence is their spread.", "Tensors have x along a and y in the plane of a and b, and a Born tensor is that of the atom at its site's listed position, with a row for each direction of the field. An element's sites are numbered in the structure's order.", "The structure's stability wasn't tested in HSE06.", "The values leave out spin–orbit coupling.", "The remaining notes are on the crystal's structure and ground state.", "With spin–orbit coupling a gap in r²SCAN is usually too narrow, so it needn't be nearer the real one than the gap without."], "values": {"electronic_permittivity": 3.47, "refractive_index": 1.86, "principal_refractive_indices": [1.81, 1.876, 1.898], "birefringence": 0.087, "reflectance_below_the_gap": 0.091, "electronic_polarisability_Å3_per_formula_unit": 22.6, "electronic_permittivity_tensor": [[3.59, 0.02, -0.02], [0.02, 3.28, -0.04], [-0.02, -0.04, 3.52]], "born_charges_e": [{"site": "Sr", "mean": 2.58, "tensor": [[2.64, 0.15, -0.12], [0.08, 2.35, -0.06], [0.07, -0.01, 2.77]]}, {"site": "Bi1", "mean": 3.73, "tensor": [[3.85, -0.29, -0.1], [-0.21, 3.56, 0.48], [-0.06, 0.29, 3.78]]}, {"site": "Bi2", "mean": 4.34, "tensor": [[5.05, 0.02, 0.19], [0.03, 3.99, -0.72], [0.22, -0.39, 3.97]]}, {"site": "B1", "mean": 2.21, "tensor": [[1.63, 0.32, -1.31], [0.12, 3.14, 0.44], [-1.08, -0.1, 1.87]]}, {"site": "B2", "mean": 2.67, "tensor": [[2.48, -0.5, 0.48], [0.04, 2.29, 0.19], [0.27, -0.03, 3.23]]}, {"site": "B3", "mean": 2.25, "tensor": [[3.03, 0.43, -0.01], [0.18, 0.81, -0.43], [-0.31, -0.57, 2.89]]}, {"site": "B4", "mean": 2.24, "tensor": [[2.29, 0.15, 0.09], [0.15, 0.73, 0], [-0.53, -0.14, 3.7]]}, {"site": "O1", "mean": -2.11, "tensor": [[-2.8, -0.21, -0.54], [-0.3, -1.88, 0.13], [-0.46, 0.12, -1.65]]}, {"site": "O2", "mean": -2.14, "tensor": [[-2.23, 0.44, -0.13], [0.16, -2.8, -0.36], [-0.17, -0.22, -1.41]]}, {"site": "O3", "mean": -1.95, "tensor": [[-1.67, 0.32, 0.6], [0.59, -2.26, -0.78], [0.47, -0.52, -1.93]]}, {"site": "O4", "mean": -2.01, "tensor": [[-2.35, -0.18, 0.52], [-0.17, -1.2, -0.07], [0.47, -0.24, -2.48]]}, {"site": "O5", "mean": -1.85, "tensor": [[-1.53, 0.04, -0.34], [-0.07, -0.87, -0.08], [-0.21, 0.06, -3.16]]}, {"site": "O6", "mean": -1.96, "tensor": [[-2.02, -0.42, 0.86], [-0.25, -1.76, -0.18], [0.84, 0.2, -2.1]]}, {"site": "O7", "mean": -2.34, "tensor": [[-2.34, 0.47, 0.16], [0.4, -2.67, 1.09], [0.21, 1.11, -2.01]]}, {"site": "O8", "mean": -1.73, "tensor": [[-2.12, -0.35, 0.49], [-0.24, -0.69, 0.33], [0.81, 0.42, -2.36]]}, {"site": "O9", "mean": -1.9, "tensor": [[-2.4, -0.06, -0.61], [-0.26, -1.21, 0.34], [-0.56, 0.41, -2.08]]}, {"site": "O10", "mean": -2.03, "tensor": [[-1.51, -0.34, -0.22], [-0.26, -1.53, -0.33], [0.01, -0.4, -3.05]]}]}, "structure": {"cell": {"a": 6.814, "b": 6.896, "c": 9.823, "alpha": 96.16, "beta": 109.12, "gamma": 101.61}, "sites": [["Sr", "2i", 0.0344, 0.3488, 0.166], ["Bi", "2i", 0.2653, 0.8613, 0.3361], ["Bi", "2i", 0.3017, 0.4775, 0.5978], ["B", "2i", 0.1542, 0.8921, 0.6326], ["B", "2i", 0.2005, 0.1998, 0.8248], ["B", "2i", 0.3975, 0.7042, 0.073], ["B", "2i", 0.4136, 0.2498, 0.0956], ["O", "2i", 0.0595, 0.317, 0.7493], ["O", "2i", 0.0824, 0.6842, 0.6056], ["O", "2i", 0.1149, 0.985, 0.7516], ["O", "2i", 0.211, 0.6681, 0.0947], ["O", "2i", 0.2202, 0.2085, 0.982], ["O", "2i", 0.2513, 0.9941, 0.5517], ["O", "2i", 0.3553, 0.6073, 0.4142], ["O", "2i", 0.3964, 0.7269, 0.933], ["O", "2i", 0.4125, 0.2799, 0.8176], ["O", "2i", 0.4226, 0.2774, 0.2363]], "relaxed_in": "r²SCAN", "starting_structure": "a calculated one from the Materials Project"}, "ground_state": {"method": "r²SCAN", "program": "dft", "energy_above_hull_meV_per_atom": 0, "magnetic_order": "none"}, "notes_on_the_results": {"notes": ["The remaining notes are on the crystal's structure and ground state.", "Without spin–orbit coupling, a wide gap in r²SCAN of an oxide of Bi is typically within about 10% of the measured edge of absorption."]}, "run_times": {"this_property": ["HSE06 single point (34 atoms, 12 k-points): 22 s on 16 vCPUs (AMD EPYC).", "HSE06 DFPT permittivity and Born charges with their ground state (34 atoms, 12 k-points, further k-points of its own for the field's response): 1.7 min on 32 vCPUs (AMD EPYC).", "Together these used 61 vCPU-minutes."]}}